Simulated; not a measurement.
{"formula": "La3Ni2Si4", "space_group": "C2/m", "property": "optical response and colour of a metal", "method": {"name": "r²SCAN", "program": "dft", "known_error": "In our tests on 21 metals, its reflectance near 633 nm missed the measured one by 4 percentage points in the median, but by 19 to 28 in copper, TiN and AuAl₂, and in an earlier test by 38 in VN."}, "notes": ["The spectrum is that of independent particles, without local fields or spin–orbit coupling. The free electrons' damping isn't calculated, but taken as 0.1 eV. The transitions between bands are smeared by 0.1 eV, and their lifetimes, which would smooth peaks and dips, are left out.", "A reflectance is a flat surface's at normal incidence, and the colour is that of its mirror reflection in daylight. They and ε are means over polarisations. The film is free-standing and has that mean ε, and the sunlight is AM1.5G. The sphere is far smaller than the wavelength, and a value for a range is a mean over photon energy.", "r²SCAN misplaces the f levels of La, so the transitions from or to them are unreliable.", "The lowest plasmon is taken as the first energy at which ε₁ rises through zero with an ε₂ under 2, or under 5 if that zero is sharp. The strongest peak of energy loss can lie far higher. Over 8 eV ε₁ often grazes zero, so the plasmon can be many eV wide, and another zero could have counted. Its energy hasn't been tested against measurement."], "values": {"unscreened_plasma_energy_of_free_electrons_eV": 3.17, "least_unscreened_plasma_energy_over_polarisations_eV": 2.15, "polarisation_of_plasmon_and_onset": "in the direction in which the crystal conducts best", "lowest_plasmon_eV": 14.17, "interband_onset_eV": null, "reflectance_percent": {"450 nm": 44, "550 nm": 49, "633 nm": 48, "650 nm": 48}, "permittivity_at_633_nm": {"ε1": 1.9, "ε2": 16}, "interband_ε2": {"0.5 eV": 57, "0.75 eV": 43, "1 eV": 29, "1.25 eV": 22, "1.5 eV": 19, "2 eV": 16, "3 eV": 11, "5 eV": 9.5}, "colour_CIELAB": {"L*": 75, "a*": -2, "b*": 4, "C*": 5}, "sunlight_absorbed_by_an_opaque_piece_percent": 46, "daylight_through_a_10_nm_film_percent": 29, "width_of_hyperbolic_range_eV": 0.0, "absorption_of_a_small_sphere_in_water_um2_per_um3": {"400 to 700 nm": 17, "700 to 1350 nm": 6.6}, "mean_interband_ε2_from_800_to_2500_nm": 32}, "structure": {"cell": {"a": 11.43, "b": 4.06, "c": 8.401, "beta": 110.26}, "sites": [["La", "2a", 0, 0, 0], ["La", "4i", 0.3956, 0, 0.3248], ["Ni", "4i", 0.3159, 0, 0.6821], ["Si", "4i", 0.1461, 0, 0.4122], ["Si", "4i", 0.275, 0, 0.9317]], "relaxed_in": "r²SCAN", "starting_structure": "a guess, made by putting other elements into a structure that a learned potential had relaxed, and scaling its cell"}, "ground_state": {"method": "r²SCAN", "program": "dft", "energy_above_hull_meV_per_atom": 70, "magnetic_order": "none"}, "notes_on_the_results": {"notes": ["The free electrons' plasma energy is 3.17 eV (3.9 along b, 3.2 at 30° from a and 2.1 at 50° from c). The plasmon is given for light polarised in the direction in which the crystal conducts best. That polarisation's ε₁ first rises through zero at 1.90 eV, but with an ε₂ of 16 that is too damped to count as a plasmon. The lowest zero that is sharp, or has little loss, is the plasmon at 14.17 eV.", "For light polarised in the direction in which the crystal conducts best, the ε₂ of the transitions between bands is already over 1 at 0.3 eV, the lowest energy that is looked at, so no onset is given. A clear window, in which it stays under 1 just above the plasmon, is looked for only where the plasmon lies under 5 eV.", "At 633 nm, depending on the polarisation, the reflectance runs from 42 to 52%, a contrast of 10 points.", "The absorption of a small sphere of it in water has no strong, clear peak between 0.5 and 5 eV, but rises to 54 μm² per μm³ by 5 eV. The sphere's plasmon needs ε₁ near −3.5 and a small ε₂.", "From 0.31 eV to 1.89 eV, ε₁ is negative for one polarisation and positive for another, and that is the widest of several such stretches. But to count as hyperbolic it has to be larger in size than ε₂ in both, and no such range is 0.05 eV wide. Within that stretch it comes nearest at 0.52 eV, where ε is −34 + 64i at 33° from c and 23 + 42i at 54° from a.", "The remaining notes are on the crystal's structure and ground state.", "Another structure of this formula, one from Alexandria in space group C2/m too but with its atoms arranged differently, lies 52 meV per atom below the crystal."]}, "run_times": {"this_property": ["r²SCAN single point with independent-particle optics (9 atoms, 392 k-points, 196-point k-mesh for the optics, 143 bands, k·p interpolation between the k-points): 60 s on 16 vCPUs (Intel Xeon)."]}}